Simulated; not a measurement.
{"formula": "AsPO4", "space_group": "P2_1/m", "property": "one free layer's structure and bands, and the energy to peel it off the crystal", "method": {"name": "r²SCAN+rVV10, with HSE06 for the gap that is marked so", "program": "dft", "known_error": "In our tests its exfoliation energies lay within the wide scatter of measurements for three crystals and 35% under the one measurement for a fourth, the gaps of 11 monolayers were on average a fifth narrower than tunnelling spectra give on a substrate (which itself narrows them), and the ionisation energies of three dichalcogenides were within 0.15 eV of the usual values on a substrate, so that with the narrow gaps their affinities came out 0.4 to 0.6 eV too large, while wide-gap BN's ionisation energy was 1.5 eV too small. Those tests were all without HSE06."}, "notes": ["X lies along the layer's a, and Y along its b.", "Here k is in the reciprocal vectors of the layer's cell.", "The layer's values leave out spin–orbit coupling.", "The shortest contact between the crystal's layers is O–O.", "The layer was relaxed with about 14 Å of vacuum between its images, keeping its symmetry, and wasn't tested for distortions or unstable vibrations. Its cell is converged to about 0.3% by its stress, with any steps made between relaxations in fixed cells.", "The space group and the ground state are the bulk crystal's, as are the sizes of the errors in the later notes, though their warnings about the method hold for the layer too.", "The remaining notes are on the crystal's structure and ground state.", "The gap in r²SCAN+rVV10 is typically 20 to 30% too narrow, by our tests."], "caution": "Some of these results are doubtful; see the notes after them.", "values": {"exfoliation_energy_meV_per_Å2": 25.0, "exfoliation_energy_meV_per_atom": 62, "layer_band_gap_eV": 5.45, "layer_gap_is_direct": false, "layer_least_direct_gap_eV": 5.64, "layer_valence_top_at": "a point near k = (0.02, 0.4)", "layer_conduction_bottom_at": "a point 0.7 of the way from Γ to X", "layer_band_gap_hse06_eV": 6.42, "layer_ionisation_energy_eV": 7.46, "layer_electron_affinity_eV": 2.01, "layer_magnetic_order": "none", "layer_thickness_between_outermost_nuclei_Å": 2.85, "layer_strain_when_freed_percent": {"least": -0.3, "greatest": 0.8}, "layer_spacing_in_the_crystal_Å": 5.06, "shortest_contact_between_layers_Å": 2.97}, "structure": {"free_layer": {"layer_group_in_its_standard_setting": "p2_1/m11", "cell": {"a": 4.589, "b": 6.532, "gamma": 90.0}, "columns": ["element", "x", "y", "height_Å"], "atoms": [["As", 0.7734, 0.25, -1.424], ["As", 0.2266, 0.75, 1.424], ["P", 0.7161, 0.75, -0.593], ["P", 0.2839, 0.25, 0.593], ["O", 0.7934, 0.5606, -1.374], ["O", 0.7934, 0.9394, -1.374], ["O", 0.1458, 0.25, -0.854], ["O", 0.3812, 0.75, -0.247], ["O", 0.6188, 0.25, 0.247], ["O", 0.8542, 0.75, 0.854], ["O", 0.2066, 0.0606, 1.374], ["O", 0.2066, 0.4394, 1.374]], "relaxed_in": "r²SCAN+rVV10"}, "bulk_crystal": {"cell": {"a": 4.553, "b": 6.55, "c": 5.065, "beta": 92.39}, "sites": [["As", "2e", 0.2092, 0.25, 0.2105], ["P", "2e", 0.717, 0.25, 0.6139], ["O", "2e", 0.3774, 0.25, 0.5465], ["O", "2e", 0.8421, 0.25, 0.3291], ["O", "4f", 0.1958, 0.5627, 0.2279]], "relaxed_in": "r²SCAN+rVV10", "starting_structure": "a calculated one from the Open Quantum Materials Database"}}, "ground_state": {"method": "r²SCAN+rVV10", "program": "dft", "energy_above_hull_meV_per_atom": 23, "magnetic_order": "none"}, "notes_on_the_results": {"notes": ["Where the edges lie is less sure than the gap, since other valleys may come close.", "In HSE06, by the DFT code, at the same positions and without spin–orbit coupling, the layer's gap is 6.42 eV, indirect by 0.19 eV. The crystal's gap in HSE06 is 6.14 eV.", "The remaining notes are on the crystal's structure and ground state.", "The crystal lies 23 meV per atom above another structure of this formula, a measured one (COD 9009805) in space group Pnma."]}, "run_times": {"this_property": ["r²SCAN+rVV10 single point, 7 runs (12 atoms): from 9 s to 16 s (both of those: 120 k-points) on 4 vCPUs (AMD EPYC), summing to 87 s.", "r²SCAN+rVV10 single point (12 atoms, 120 k-points): 7 s on 16 vCPUs (AMD EPYC).", "r²SCAN+rVV10 relaxation in a fixed cell, 4 runs (12 atoms, 20 k-points, cell with vacuum): from 9 s (6 steps) to 13 s (7 steps) on 16 vCPUs (AMD EPYC), summing to 45 s.", "r²SCAN+rVV10 single point with band energies, 4 runs (12 atoms, 20 k-points, cell with vacuum): from 9 s (bands at 30 k-points) to 16 s (bands at 85 k-points) on 16 vCPUs (AMD EPYC), summing to 53 s.", "HSE06 single point with band energies, 2 runs (12 atoms): 14 s (12 k-points, bands at 6 k-points, cell with vacuum) and 15 s (45 k-points, bands at 8 k-points) on 16 vCPUs (AMD EPYC).", "Together these used 42 vCPU-minutes."]}}